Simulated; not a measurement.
{"material": "β-AlIn₀.₂₅Ga₀.₇₅O₃/β-Ga₂O₃ on β-AlIn₀.₂₅Ga₀.₇₅O₃(010)", "family": "junctions of β-Ga₂O₃'s alloys", "design": {"substrate": "beta-AlIn0.25Ga0.75O3", "face": "010", "first": "beta-AlIn0.25Ga0.75O3", "second": "beta-Ga2O3"}, "junction": "β-AlIn₀.₂₅Ga₀.₇₅O₃/β-Ga₂O₃ on β-AlIn₀.₂₅Ga₀.₇₅O₃(010)", "structure": "β-gallia", "substrate": "β-AlIn₀.₂₅Ga₀.₇₅O₃", "face": "(010)", "method": {"program": "dft", "version": "0.2.0 for most permittivities and relaxations of superlattices", "settings": "PAW at 520 eV. Each layer is relaxed in r²SCAN as a strained bulk crystal. Its band edges are those of a dielectric-dependent hybrid, which is PBE0 with its share of exact exchange set once to the inverse of the layer's electronic permittivity in r²SCAN. r²SCAN adds the shifts from a finer k-mesh and from spin–orbit coupling. The potentials at the atoms of an r²SCAN superlattice line up the two layers, whose middles are held while the interfaces relax, and the barriers are the mean of its two interfaces'."}, "check_against_measurements": {"summary": "The barrier for electrons was compared with 10 measured junctions of β-(Al,Ga)₂O₃ on β-Ga₂O₃ (Bhuiyan et al., 2020, 2021 and 2023; Wakabayashi et al., 2018), each a valence offset from photoemission plus measured gaps, with up to 52% Al, which was rounded to eighths. Its mean error was 0.07 eV in a value and 0.12 eV in a change between two junctions, but nine of the ten come from one laboratory and are uncertain by 0.15 to 0.2 eV, and four are on (100), which isn't offered here since its calculated value depends by up to 0.2 eV on where the alloy's cell is cut. The barrier for holes, on which the type of alignment rests, failed its check, and the face's effect, alloys with In or more Al, other substrates and the gaps are unchecked.", "properties": {"barrier for electrons": {"bar": "met", "least_change_taken_as_resolved": "0.2 eV"}}, "failed": {"barrier for holes": "an error in a change of 0.133 eV, against a bar of 0.06 and 0.125 for predicting no change"}}, "warnings": "An alloy is one small ordered cell, the interfaces are undoped, and the atoms don't vibrate. Whether a layer could be grown, or would relax its strain, separate or take another structure, is untested.", "definitions": "The barrier for electrons is the second layer's conduction edge less the first's, and that for holes is the first's valence edge less the second's. Of the four methods, the last is the result, and the only one that the check against measurements speaks of. The substrate only sets the lattice in the plane. Strain is positive under tension, against a lattice that in an alloy is interpolated linearly between calculated ones.", "barriers_from_the_first_layer_into_the_second_eV": {"r²SCAN": {"electrons": -0.581, "holes": 0.166}, "HSE06": {"electrons": -0.514, "holes": 0.139}, "dielectric-dependent hybrid": {"electrons": -0.622, "holes": -0.061}, "that hybrid with spin–orbit coupling": {"electrons": -0.622, "holes": -0.061}}, "calculated_alignment": "between straddling and staggered, as one barrier is under 0.1 eV", "layers": [{"material": "β-AlIn₀.₂₅Ga₀.₇₅O₃", "is_an_ordered_model_of_an_alloy": true, "strains_along_the_cell_vectors_in_the_plane_percent": [0.0, 0.0], "principal_strains_in_the_plane_percent": [0.0, 0.0], "strain_along_the_growth_percent": -0.3, "mean_bonds_A": {"In–O": 2.127, "Al–O": 1.948, "Ga–O in tetrahedra": 1.837, "Al–O in tetrahedra": 1.793}, "electronic_permittivity_r2scan": 3.39, "share_of_exact_exchange": 0.295, "orbitals_of_the_edges_r2scan": {"valence": {"O 2p": 0.98, "Al 3p": 0.007}, "conduction": {"O 2s": 0.287, "O 2p": 0.093, "In 5s": 0.165, "Al 3s": 0.136, "Al 3p": 0.008, "Ga 4s": 0.297, "Ga 4p": 0.012}}, "gap_eV": {"r²SCAN": 3.497, "HSE06": 4.606, "dielectric-dependent hybrid": 5.796, "that hybrid with spin–orbit coupling": 5.796}, "structure_before_relaxing_A": {"symbols": ["O", "O", "O", "O", "O", "O", "O", "O", "O", "O", "O", "O", "In", "Al", "Al", "Al", "Ga", "Al", "Ga", "Ga"], "cell": [[5.767, 0.0, 0.0], [-2.839253, 11.878384, 0.0], [0.0, 0.0, 3.021]], "positions": [[0.165893, 1.959933, 0.0], [2.75563, 2.05496, 0.0], [0.07385, 5.891679, 0.0], [2.853898, 5.986706, 0.0], [0.172117, 9.823424, 0.0], [2.761854, 9.918451, 0.0], [4.273524, 0.047514, 1.5105], [1.591743, 3.884232, 1.5105], [4.18148, 3.979259, 1.5105], [-1.253733, 7.899126, 1.5105], [1.336004, 7.994153, 1.5105], [-1.345777, 11.830871, 1.5105], [2.990816, 4.038651, 0.0], [-0.063069, 7.839734, 0.0], [1.356558, 1.900541, 1.5105], [1.57119, 9.977843, 1.5105], [4.329232, 1.069055, 0.0], [-1.401485, 10.80933, 0.0], [0.018141, 4.870138, 1.5105], [2.909606, 7.008247, 1.5105]]}, "structure_after_relaxing_A": {"symbols": ["O", "O", "O", "O", "O", "O", "O", "O", "O", "O", "O", "O", "In", "Al", "Al", "Al", "Ga", "Al", "Ga", "Ga"], "cell": [[5.767, 0.0, 0.0], [-2.839253, 11.878384, 0.0], [0.0, 0.0, 3.011911]], "positions": [[0.17774, 1.760923, 0.0], [2.657158, 1.869027, 0.0], [0.135324, 6.05225, 0.0], [2.897963, 6.174111, 0.0], [0.14248, 9.848016, 0.0], [2.740309, 9.961091, 0.0], [4.241744, -0.058562, 1.505956], [1.449574, 3.752887, 1.505956], [4.366775, 3.938039, 1.505956], [-1.149983, 7.970535, 1.505956], [1.329035, 8.120868, 1.505956], [-1.397208, 11.716723, 1.505956], [2.956943, 4.051447, 0.0], [-0.007329, 7.940137, 0.0], [1.304517, 1.725999, 1.505956], [1.546488, 10.00626, 1.505956], [4.294578, 0.975095, 0.0], [-1.430703, 10.770304, 0.0], [0.063446, 4.992491, 1.505956], [2.958625, 7.216202, 1.505956]]}}, {"material": "β-Ga₂O₃", "is_an_ordered_model_of_an_alloy": false, "strains_along_the_cell_vectors_in_the_plane_percent": [-0.72, -0.33], "principal_strains_in_the_plane_percent": [-0.84, -0.07], "strain_along_the_growth_percent": 0.23, "mean_bonds_A": {"Ga–O": 1.994, "Ga–O in tetrahedra": 1.841}, "electronic_permittivity_r2scan": 3.76, "share_of_exact_exchange": 0.266, "orbitals_of_the_edges_r2scan": {"valence": {"O 2p": 0.986, "Ga 4p": 0.005, "Ga 3d": 0.007}, "conduction": {"O 2s": 0.32, "O 2p": 0.01, "Ga 4s": 0.66, "Ga 4p": 0.009}}, "gap_eV": {"r²SCAN": 3.082, "HSE06": 4.231, "dielectric-dependent hybrid": 5.113, "that hybrid with spin–orbit coupling": 5.113}, "structure_before_relaxing_A": {"symbols": ["O", "O", "O", "O", "O", "O", "O", "O", "O", "O", "O", "O", "Ga", "Ga", "Ga", "Ga", "Ga", "Ga", "Ga", "Ga"], "cell": [[5.767, 0.0, 0.0], [-2.839253, 11.878384, 0.0], [0.0, 0.0, 3.047267]], "positions": [[0.165893, 1.959933, 0.0], [2.75563, 2.05496, 0.0], [0.07385, 5.891679, 0.0], [2.853898, 5.986706, 0.0], [0.172117, 9.823424, 0.0], [2.761854, 9.918451, 0.0], [4.273524, 0.047514, 1.523633], [1.591743, 3.884232, 1.523633], [4.18148, 3.979259, 1.523633], [-1.253733, 7.899126, 1.523633], [1.336004, 7.994153, 1.523633], [-1.345777, 11.830871, 1.523633], [2.990816, 4.038651, 0.0], [-0.063069, 7.839734, 0.0], [1.356558, 1.900541, 1.523633], [1.57119, 9.977843, 1.523633], [4.329232, 1.069055, 0.0], [-1.401485, 10.80933, 0.0], [0.018141, 4.870138, 1.523633], [2.909606, 7.008247, 1.523633]]}, "structure_after_relaxing_A": {"symbols": ["O", "O", "O", "O", "O", "O", "O", "O", "O", "O", "O", "O", "Ga", "Ga", "Ga", "Ga", "Ga", "Ga", "Ga", "Ga"], "cell": [[5.767, 0.0, 0.0], [-2.839253, 11.878384, 0.0], [0.0, 0.0, 3.046063]], "positions": [[0.15883, 1.956554, 0.0], [2.756393, 2.057553, 0.0], [0.065084, 5.900581, 0.0], [2.862664, 5.977803, 0.0], [0.171354, 9.820831, -0.0], [2.768918, 9.921831, -0.0], [4.28229, 0.038611, 1.523031], [1.590981, 3.881639, 1.523031], [4.188544, 3.982639, 1.523031], [-1.260797, 7.895746, 1.523031], [1.336767, 7.996745, 1.523031], [-1.354543, 11.839774, 1.523031], [2.987971, 4.047449, 0.0], [-0.060224, 7.830935, 0.0], [1.359402, 1.891743, 1.523031], [1.568345, 9.986641, 1.523031], [4.329321, 1.064589, 0.0], [-1.401574, 10.813795, -0.0], [0.018053, 4.874603, 1.523031], [2.909695, 7.003781, 1.523031]]}}], "superlattice": {"thicknesses_A": {"β-AlIn₀.₂₅Ga₀.₇₅O₃": 10.5, "β-Ga₂O₃": 10.7}, "atoms_held": [2, 5, 9, 12, 16, 19, 22, 25, 29, 32, 36, 39, 44, 47, 50, 53, 58, 61, 64, 67, 71, 74, 78, 81, 85, 88, 93, 96, 100, 103, 107, 110, 113, 116, 121, 124, 127, 130, 135, 138], "structure_before_relaxing_A": {"symbols": ["O", "O", "O", "O", "O", "O", "O", "O", "O", "O", "O", "O", "O", "O", "O", "O", "O", "O", "O", "O", "O", "O", "O", "O", "O", "O", "O", "O", "O", "O", "O", "O", "O", "O", "O", "O", "O", "O", "O", "O", "O", "O", "In", "In", "In", "In", "Al", "Al", "Al", "Al", "Al", "Al", "Al", "Al", "Al", "Al", "Ga", "Ga", "Ga", "Ga", "Al", "Al", "Al", "Ga", "Ga", "Ga", "Ga", "Ga", "Ga", "Ga", "O", "O", "O", "O", "O", "O", "O", "O", "O", "O", "O", "O", "O", "O", "O", "O", "O", "O", "O", "O", "O", "O", "O", "O", "O", "O", "O", "O", "O", "O", "O", "O", "O", "O", "O", "O", "O", "O", "O", "O", "O", "O", "Ga", "Ga", "Ga", "Ga", "Ga", "Ga", "Ga", "Ga", "Ga", "Ga", "Ga", "Ga", "Ga", "Ga", "Ga", "Ga", "Ga", "Ga", "Ga", "Ga", "Ga", "Ga", "Ga", "Ga", "Ga", "Ga", "Ga", "Ga"], "cell": [[5.767, 0.0, 0.0], [-2.839253, 11.878384, 0.0], [0.0, 0.0, 21.202909]], "positions": [[0.17774, 1.760923, -0.0], [0.17774, 1.760923, 3.011911], [0.17774, 1.760923, 6.023822], [0.17774, 1.760923, 9.035733], [2.657158, 1.869027, 3.011911], [2.657158, 1.869027, 6.023822], [2.657158, 1.869027, 9.035733], [0.135324, 6.05225, -0.0], [0.135324, 6.05225, 3.011911], [0.135324, 6.05225, 6.023822], [0.135324, 6.05225, 9.035733], [2.897963, 6.174111, 3.011911], [2.897963, 6.174111, 6.023822], [2.897963, 6.174111, 9.035733], [0.14248, 9.848016, -0.0], [0.14248, 9.848016, 3.011911], [0.14248, 9.848016, 6.023822], [0.14248, 9.848016, 9.035733], [2.740309, 9.961091, 3.011911], [2.740309, 9.961091, 6.023822], [2.740309, 9.961091, 9.035733], [1.402491, 11.819822, 1.505956], [1.402491, 11.819822, 4.517867], [1.402491, 11.819822, 7.529778], [1.449574, 3.752887, 1.505956], [1.449574, 3.752887, 4.517867], [1.449574, 3.752887, 7.529778], [1.449574, 3.752887, 10.541689], [4.366775, 3.938039, 1.505956], [4.366775, 3.938039, 4.517867], [4.366775, 3.938039, 7.529778], [-1.149983, 7.970535, 1.505956], [-1.149983, 7.970535, 4.517867], [-1.149983, 7.970535, 7.529778], [-1.149983, 7.970535, 10.541689], [1.329035, 8.120868, 1.505956], [1.329035, 8.120868, 4.517867], [1.329035, 8.120868, 7.529778], [-1.397208, 11.716723, 1.505956], [-1.397208, 11.716723, 4.517867], [-1.397208, 11.716723, 7.529778], [-1.397208, 11.716723, 10.541689], [2.956943, 4.051447, -0.0], [2.956943, 4.051447, 3.011911], [2.956943, 4.051447, 6.023822], [2.956943, 4.051447, 9.035733], [-0.007329, 7.940137, 3.011911], [-0.007329, 7.940137, 6.023822], [-0.007329, 7.940137, 9.035733], [1.304517, 1.725999, 1.505956], [1.304517, 1.725999, 4.517867], [1.304517, 1.725999, 7.529778], [1.546488, 10.00626, 1.505956], [1.546488, 10.00626, 4.517867], [1.546488, 10.00626, 7.529778], [1.546488, 10.00626, 10.541689], [4.294578, 0.975095, -0.0], [4.294578, 0.975095, 3.011911], [4.294578, 0.975095, 6.023822], [4.294578, 0.975095, 9.035733], [-1.430703, 10.770304, 3.011911], [-1.430703, 10.770304, 6.023822], [-1.430703, 10.770304, 9.035733], [0.063446, 4.992491, 1.505956], [0.063446, 4.992491, 4.517867], [0.063446, 4.992491, 7.529778], [2.958625, 7.216202, 1.505956], [2.958625, 7.216202, 4.517867], [2.958625, 7.216202, 7.529778], [2.958625, 7.216202, 10.541689], [0.15883, 1.956554, 12.06472], [0.15883, 1.956554, 15.110783], [0.15883, 1.956554, 18.156846], [2.756393, 2.057553, 12.06472], [2.756393, 2.057553, 15.110783], [2.756393, 2.057553, 18.156846], [2.756393, 2.057553, 0.0], [0.065084, 5.900581, 12.06472], [0.065084, 5.900581, 15.110783], [0.065084, 5.900581, 18.156846], [2.862664, 5.977803, 12.06472], [2.862664, 5.977803, 15.110783], [2.862664, 5.977803, 18.156846], [2.862664, 5.977803, 0.0], [0.171354, 9.820831, 12.06472], [0.171354, 9.820831, 15.110783], [0.171354, 9.820831, 18.156846], [2.768918, 9.921831, 12.06472], [2.768918, 9.921831, 15.110783], [2.768918, 9.921831, 18.156846], [2.768918, 9.921831, 0.0], [4.28229, 0.038611, 10.541688], [4.28229, 0.038611, 13.587751], [4.28229, 0.038611, 16.633814], [4.28229, 0.038611, 19.679877], [1.590981, 3.881639, 13.587751], [1.590981, 3.881639, 16.633814], [1.590981, 3.881639, 19.679877], [4.188544, 3.982639, 10.541688], [4.188544, 3.982639, 13.587751], [4.188544, 3.982639, 16.633814], [4.188544, 3.982639, 19.679877], [-1.260797, 7.895746, 13.587751], [-1.260797, 7.895746, 16.633814], [-1.260797, 7.895746, 19.679877], [1.336767, 7.996745, 10.541688], [1.336767, 7.996745, 13.587751], [1.336767, 7.996745, 16.633814], [1.336767, 7.996745, 19.679877], [-1.354543, 11.839774, 13.587751], [-1.354543, 11.839774, 16.633814], [-1.354543, 11.839774, 19.679877], [2.987971, 4.047449, 12.06472], [2.987971, 4.047449, 15.110783], [2.987971, 4.047449, 18.156846], [-0.060224, 7.830935, 12.06472], [-0.060224, 7.830935, 15.110783], [-0.060224, 7.830935, 18.156846], [-0.060224, 7.830935, 0.0], [1.359402, 1.891743, 10.541688], [1.359402, 1.891743, 13.587751], [1.359402, 1.891743, 16.633814], [1.359402, 1.891743, 19.679877], [1.568345, 9.986641, 13.587751], [1.568345, 9.986641, 16.633814], [1.568345, 9.986641, 19.679877], [4.329321, 1.064589, 12.06472], [4.329321, 1.064589, 15.110783], [4.329321, 1.064589, 18.156846], [-1.401574, 10.813795, 12.06472], [-1.401574, 10.813795, 15.110783], [-1.401574, 10.813795, 18.156846], [-1.401574, 10.813795, 0.0], [0.018053, 4.874603, 10.541688], [0.018053, 4.874603, 13.587751], [0.018053, 4.874603, 16.633814], [0.018053, 4.874603, 19.679877], [2.909695, 7.003781, 13.587751], [2.909695, 7.003781, 16.633814], [2.909695, 7.003781, 19.679877]]}, "structure_after_relaxing_A": {"symbols": ["O", "O", "O", "O", "O", "O", "O", "O", "O", "O", "O", "O", "O", "O", "O", "O", "O", "O", "O", "O", "O", "O", "O", "O", "O", "O", "O", "O", "O", "O", "O", "O", "O", "O", "O", "O", "O", "O", "O", "O", "O", "O", "In", "In", "In", "In", "Al", "Al", "Al", "Al", "Al", "Al", "Al", "Al", "Al", "Al", "Ga", "Ga", "Ga", "Ga", "Al", "Al", "Al", "Ga", "Ga", "Ga", "Ga", "Ga", "Ga", "Ga", "O", "O", "O", "O", "O", "O", "O", "O", "O", "O", "O", "O", "O", "O", "O", "O", "O", "O", "O", "O", "O", "O", "O", "O", "O", "O", "O", "O", "O", "O", "O", "O", "O", "O", "O", "O", "O", "O", "O", "O", "O", "O", "Ga", "Ga", "Ga", "Ga", "Ga", "Ga", "Ga", "Ga", "Ga", "Ga", "Ga", "Ga", "Ga", "Ga", "Ga", "Ga", "Ga", "Ga", "Ga", "Ga", "Ga", "Ga", "Ga", "Ga", "Ga", "Ga", "Ga", "Ga"], "cell": [[5.767, 0.0, 0.0], [-2.839253, 11.878384, 0.0], [0.0, 0.0, 21.202909]], "positions": [[0.153985, 1.840166, 0.057994], [0.165815, 1.795132, 3.032138], [0.17774, 1.760923, 6.023822], [0.140692, 1.834572, 8.978962], [2.659073, 1.878551, 3.036566], [2.657158, 1.869027, 6.023822], [2.682059, 1.895628, 8.979209], [0.093763, 5.936799, -0.038386], [0.129087, 6.034623, 3.00373], [0.135324, 6.05225, 6.023822], [0.102408, 6.008882, 9.065999], [2.893078, 6.157228, 3.028548], [2.897963, 6.174111, 6.023822], [2.875572, 6.148777, 9.017928], [0.188127, 9.847134, 0.041721], [0.143502, 9.851146, 3.019434], [0.14248, 9.848016, 6.023822], [0.136869, 9.838061, 9.042966], [2.741058, 9.961869, 3.030732], [2.740309, 9.961091, 6.023822], [2.73081, 9.97604, 9.019657], [1.413876, 11.819505, 1.509961], [1.402491, 11.819822, 4.517867], [1.396425, 11.81243, 7.527735], [1.47283, 3.756481, 1.494129], [1.449574, 3.752887, 4.517867], [1.467442, 3.763584, 7.546219], [1.528088, 3.843328, 10.658878], [4.356697, 3.919711, 1.481609], [4.366775, 3.938039, 4.517867], [4.360527, 3.952839, 7.547055], [-1.179445, 7.964127, 1.568193], [-1.149983, 7.970535, 4.517867], [-1.149961, 7.963506, 7.530208], [-1.207218, 7.934119, 10.499129], [1.331418, 8.101959, 1.58028], [1.329035, 8.120868, 4.517867], [1.325278, 8.112727, 7.526008], [-1.396428, 11.781651, 1.587084], [-1.397208, 11.716723, 4.517867], [-1.399102, 11.72537, 7.521094], [-1.383308, 11.752594, 10.473661], [2.981662, 4.053775, -0.056303], [2.965951, 4.049569, 3.006592], [2.956943, 4.051447, 6.023822], [2.985979, 4.051769, 9.089286], [0.000752, 7.925361, 3.029979], [-0.007329, 7.940137, 6.023822], [-0.012022, 7.908662, 9.03514], [1.311888, 1.773468, 1.543556], [1.304517, 1.725999, 4.517867], [1.315427, 1.747119, 7.509099], [1.534569, 9.995449, 1.550547], [1.546488, 10.00626, 4.517867], [1.54492, 9.999078, 7.520468], [1.537036, 9.991547, 10.510655], [4.30045, 0.992031, 0.015267], [4.295799, 0.982518, 3.016033], [4.294578, 0.975095, 6.023822], [4.297107, 0.964801, 9.032772], [-1.431243, 10.763099, 3.034604], [-1.430703, 10.770304, 6.023822], [-1.432712, 10.759963, 9.006643], [0.064378, 4.952516, 1.512869], [0.063446, 4.992491, 4.517867], [0.072541, 4.985275, 7.53212], [2.94235, 7.196182, 1.522254], [2.958625, 7.216202, 4.517867], [2.958047, 7.207263, 7.532318], [2.924559, 7.121241, 10.563514], [0.149629, 1.870851, 12.063119], [0.15883, 1.956554, 15.110783], [0.157404, 1.910758, 18.152309], [2.740831, 2.025731, 12.063025], [2.756393, 2.057553, 15.110783], [2.740491, 2.037631, 18.157747], [2.678786, 1.898726, 0.06153], [0.09224, 5.964208, 12.100643], [0.065084, 5.900581, 15.110783], [0.084908, 5.943981, 18.124717], [2.87022, 6.014792, 12.044472], [2.862664, 5.977803, 15.110783], [2.86927, 5.991952, 18.173019], [2.883868, 6.155476, 0.020462], [0.183153, 9.8363, 12.024041], [0.171354, 9.820831, 15.110783], [0.176585, 9.833803, 18.142117], [2.726772, 9.910727, 11.994376], [2.768918, 9.921831, 15.110783], [2.768037, 9.902994, 18.161628], [2.734498, 9.904794, 0.073056], [4.254864, -0.039417, 10.565677], [4.272989, 0.023465, 13.602101], [4.28229, 0.038611, 16.633814], [4.274974, 0.023196, 19.665485], [1.583246, 3.875896, 13.593403], [1.590981, 3.881639, 16.633814], [1.534513, 3.839965, 19.575598], [4.278147, 3.963303, 10.719046], [4.189966, 3.991823, 13.611144], [4.188544, 3.982639, 16.633814], [4.269026, 3.941232, 19.518465], [-1.268685, 7.922859, 13.587287], [-1.260797, 7.895746, 16.633814], [-1.242956, 7.954584, 19.672675], [1.335691, 8.086627, 10.485657], [1.337992, 8.010403, 13.586949], [1.336767, 7.996745, 16.633814], [1.329495, 8.033028, 19.677033], [-1.365652, 11.806992, 13.565777], [-1.354543, 11.839774, 16.633814], [-1.37974, 11.7858, 19.695696], [2.970334, 4.044402, 12.12005], [2.987971, 4.047449, 15.110783], [2.972207, 4.037387, 18.109718], [-0.06145, 7.878128, 12.062954], [-0.060224, 7.830935, 15.110783], [-0.053017, 7.864759, 18.143355], [-0.046974, 7.878716, -0.000714], [1.308934, 1.806954, 10.528086], [1.352293, 1.860451, 13.577865], [1.359402, 1.891743, 16.633814], [1.308774, 1.825681, 19.695563], [1.576071, 9.985796, 13.573425], [1.568345, 9.986641, 16.633814], [1.575914, 9.998297, 19.700132], [4.300763, 1.020916, 12.064252], [4.329321, 1.064589, 15.110783], [4.31258, 1.059863, 18.151896], [-1.427077, 10.782557, 12.031515], [-1.401574, 10.813795, 15.110783], [-1.407027, 10.802378, 18.151388], [-1.423353, 10.790972, 0.041111], [0.035971, 4.948872, 10.58196], [0.017281, 4.886004, 13.5867], [0.018053, 4.874603, 16.633814], [0.028923, 4.916344, 19.629549], [2.909617, 7.013284, 13.58867], [2.909695, 7.003781, 16.633814], [2.921234, 7.088542, 19.652775]]}}, "run_times": ["r²SCAN relaxation of a strained layer in the DFT code, 2 runs (20 atoms): 25 to 58 s each on 16 vCPUs (AMD EPYC, Intel Xeon).", "r²SCAN bands and permittivity of a strained layer in the DFT code, 2 runs (20 atoms): 98 to 128 s each on 16 vCPUs (AMD EPYC, Intel Xeon).", "r²SCAN, HSE06, dielectric-dependent hybrid and spin–orbit levels of a strained layer in the DFT code, 2 runs (20 atoms): 66 to 101 s each on 16 vCPUs (AMD EPYC).", "r²SCAN relaxation of the superlattice (140 atoms): 141 s on 16 vCPUs (Intel Xeon)."]}